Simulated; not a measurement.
{"formula": "MgAl2Ge2", "space_group": "P-3m1", "property": "electric field gradients and quadrupole couplings", "method": {"name": "r²SCAN", "program": "dft", "known_error": "In our tests on 74 crystals, 83 quadrupole couplings of various elements lay typically 10% from the measured ones, and within 25% four times in five, though small ones can be far off."}, "notes": ["The gradients are for atoms at rest. Vzz is the tensor's principal value of largest size. A coupling is the size of eQVzz/h, for the isotope's tabulated quadrupole moment Q (Stone, IAEA, INDC(NDS)-0833, 2021)."], "caution": "Some of these results are doubtful; see the notes after them.", "structure": {"cell": {"a": 4.094, "c": 6.77}, "sites": [["Mg", "1a", 0, 0, 0], ["Al", "2d", "1/3", "2/3", 0.368], ["Ge", "2d", "1/3", "2/3", 0.7571]], "relaxed_in": "r²SCAN", "starting_structure": "a calculated one from the Materials Project"}, "values": {"sites": {"Mg": {"Vzz_1e21_V_per_m2": 0.08, "asymmetry": 0.0, "isotope": "25Mg", "quadrupole_coupling_size_MHz": 0.369, "highest_NQR_line_MHz": 0.111}, "Al": {"Vzz_1e21_V_per_m2": 0.56, "asymmetry": 0.0, "Vzz_axis": "along c (towards a neighbouring Ge)", "isotope": "27Al", "quadrupole_coupling_size_MHz": 1.99, "highest_NQR_line_MHz": 0.598}, "Ge": {"Vzz_1e21_V_per_m2": 3.06, "asymmetry": 0.0, "isotope": "73Ge", "quadrupole_coupling_size_MHz": 14.5, "highest_NQR_line_MHz": 2.41}}}, "ground_state": {"method": "r²SCAN", "program": "dft", "energy_above_hull_meV_per_atom": 0, "magnetic_order": "none"}, "notes_on_the_results": {"notes": ["By Löwdin's projections, Al's p orbital along the axis of Vzz holds 0.64 electrons, and the two across it 0.63 each on average. These counts move charge from anions to cations, so they compare only between sites with like neighbours, and to about 0.03 electron. In our tests an imbalance of under 0.2 electron followed the gradient poorly.", "At Mg and Ge, a coarser mesh of k-points may change the gradient by up to a quarter, or by 0.04 × 10²¹ V/m² where it is small."]}, "run_times": {"this_property": ["r²SCAN single point with electric field gradients (5 atoms, 4,356 k-points): 5 s on 16 vCPUs (AMD EPYC).", "r²SCAN single point with electric field gradients (5 atoms, 2,304 k-points): 10 s on 4 vCPUs (AMD EPYC).", "r²SCAN single point (5 atoms, 1,125 k-points): 10 s on 4 vCPUs (AMD EPYC).", "Together these used 2.7 vCPU-minutes."]}}